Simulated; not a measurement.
{"formula": "SnF3", "space_group": "C2/c", "property": "relaxed structure and formation energy", "method": {"name": "r²SCAN", "program": "dft", "known_error": "On oxides and halides in our tests, it missed measured formation enthalpies by 0.07 eV per atom and volumes by 1% on average. Its competing phases and elements may have used any of our builds. Put on one zero, their energies agreed within 0.13 meV per atom in nine of ten, but about one magnetic run in fifty ended in another state."}, "notes": ["A learned potential took the relaxation's first steps, and DFT finished it. No distortion of lower symmetry was looked for, except any that an order of spins or orbitals brings, so the crystal may be unstable against one.", "The values with spin–orbit coupling rest on a further run, with no atom moved. All the others leave it out.", "The hull is built from a list of measured and predicted phases of these elements, in the same method. Most of those were relaxed by a learned potential and then loosely by DFT, which in a few left the potential's cell as it was.", "A label such as Sn1 counts that element's sites, in the structure's order.", "The formation energy is relative to grey Sn and F₂ molecules.", "The gap of a halide in r²SCAN is typically 25 to 35% too narrow, by our tests."], "values": {"formation_energy_eV_per_atom": -2.605, "energy_above_hull_meV_per_atom": 0, "cohesive_energy_eV_per_atom": 4.08, "band_gap_eV": 4.13, "gap_is_direct": true, "least_direct_gap_eV": 4.13, "density_g_per_cm3": 4.64, "volume_Å3_per_atom": 15.72, "magnetic_order": "none", "formation_energy_with_spin_orbit_eV_per_atom": -2.597, "band_gap_with_spin_orbit_eV": 4.12, "least_direct_gap_with_spin_orbit_eV": 4.12, "dimensions_of_bonding": 3, "is_polar": false, "nearest_neighbours_Å": {"Sn–F": 1.94}, "neighbours": {"Sn1": "6 F (2 at 1.94, 2 at 1.99 and 2 at 2.01 Å) [SnF₆ octahedron]", "Sn2": "6 F (2 at 2.20, 2 at 2.34 and 2 at 2.67 Å)", "F1": "2 Sn at 2.01 and 2.20 Å (150° apart)", "F2": "2 Sn at 1.94 and 2.67 Å (119° apart)", "F3": "2 Sn at 1.99 and 2.34 Å (133° apart)"}, "shortest_distances_of_other_pairs_Å": {"Sn–Sn": 3.96}, "lowest_mixture_of_other_formulas": [{"formula": "Sn3F8", "space_group": "P2_1/c", "share_of_atoms": 0.688, "formation_energy_eV_per_atom": -2.574, "structure_is_from": "the Materials Project"}, {"formula": "SnF4", "space_group": "I4/mmm", "share_of_atoms": 0.312, "formation_energy_eV_per_atom": -2.623, "structure_is_from": "the Materials Project"}], "energy_above_that_mixture_meV_per_atom": -16}, "structure": {"cell": {"a": 10.031, "b": 5.087, "c": 10.142, "beta": 103.63}, "sites": [["Sn", "4c", 0.25, 0.25, 0], ["Sn", "4e", 0, 0.2386, 0.25], ["F", "8f", 0.0885, 0.4227, 0.8747], ["F", "8f", 0.14, 0.0665, 0.4917], ["F", "8f", 0.1833, 0.3703, 0.1594]], "relaxed_in": "r²SCAN", "before_relaxation": {"source": "a guess, made by putting other elements into another crystal's structure, and relaxing or resizing it with learned potentials", "space_group": "C2/c", "cell": {"a": 9.983, "b": 5.164, "c": 10.135, "beta": 104.68}, "sites": [["Sn", "4c", 0.25, 0.25, 0], ["Sn", "4e", 0, 0.2354, 0.25], ["F", "8f", 0.0855, 0.4259, 0.8773], ["F", "8f", 0.1389, 0.0633, 0.49], ["F", "8f", 0.188, 0.3639, 0.1625]]}}, "notes_on_the_results": {"notes": ["Through its 6 F, each Sn shares corners with 6 Sn (Sn–F–Sn 119 to 150°).", "Another structure of this formula, one built by analogy with a form of PbF₃, in space group P4_2/mcm, lies 25 meV per atom above the crystal.", "The relaxed crystal is itself among the listed phases, one built by analogy with a form of SnGeF₆.", "No moments survive from a start with parallel spins.", "The band gap is direct, at the zone-boundary point k = (1, 0, 0). The valence bands are as high at a point near k = (1, 0.15, 0), to within 0.01 eV. Here k is in the reciprocal axes of the conventional cell."]}, "run_times": {"relaxation_and_ground_state": ["The learned potential PET-MAD, first guess at the structure, which DFT may not use (16 atoms): 13 s on 4 vCPUs (AMD EPYC).", "r²SCAN single point, 2 runs (16 atoms): 8 s (24 k-points) and 13 s (48 k-points, spin-polarised) on 4 vCPUs (AMD EPYC).", "r²SCAN single point (16 atoms, 180 k-points): 8 s on 16 vCPUs (AMD EPYC).", "r²SCAN relaxation (16 atoms, 48 k-points, 8 steps): 9 s on 16 vCPUs (AMD EPYC).", "r²SCAN single point with band energies (16 atoms, 48 k-points, bands at 97 k-points): 9 s on 16 vCPUs (AMD EPYC).", "r²SCAN single point with band energies (16 atoms, 48 k-points, bands at 14 k-points): 11 s on 4 vCPUs (AMD EPYC).", "r²SCAN+SOC single point with band energies (16 atoms, 24 k-points, bands at 12 k-points): 10 s on 16 vCPUs (AMD EPYC).", "Together these used 13 vCPU-minutes."]}}